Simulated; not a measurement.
{"formula": "Mg6PtAu2", "space_group": "Immm", "property": "relaxed structure and formation energy", "method": {"name": "r²SCAN", "program": "dft", "known_error": "On alloys and other crystals with few anions or none in our tests, it missed measured formation enthalpies by 0.05 eV per atom and volumes by 1.5% on average. Its competing phases and elements may have used any of our builds. Put on one zero, their energies agreed within 0.13 meV per atom in nine of ten, but about one magnetic run in fifty ended in another state."}, "notes": ["A learned potential took the relaxation's first steps, and DFT finished it. No distortion of lower symmetry was looked for, except any that an order of spins or orbitals brings, so the crystal may be unstable against one.", "The values with spin–orbit coupling rest on a further run, with no atom moved. All the others leave it out.", "The hull is built from a list of measured and predicted phases of these elements, in the same method. Most of those were relaxed by a learned potential and then loosely by DFT, which in a few left the potential's cell as it was.", "In our tests the cohesive energies of 22 transition metals missed by 0.4 eV per atom on average, and a compound carries its elements' errors in proportion.", "The states at the Fermi level are averaged over about 0.1 eV.", "A label such as Mg1 counts that element's sites, in the structure's order.", "The formation energy is relative to hcp Mg, fcc Pt and fcc Au."], "values": {"formation_energy_eV_per_atom": -0.515, "energy_above_hull_meV_per_atom": 72, "cohesive_energy_eV_per_atom": 3.05, "band_gap_eV": 0.0, "states_at_fermi_level_per_eV_per_atom": 0.43, "unenhanced_sommerfeld_coefficient_mJ_per_K2_per_mol_of_atoms": 1.01, "density_g_per_cm3": 6.38, "volume_Å3_per_atom": 21.25, "magnetic_order": "none", "formation_energy_with_spin_orbit_eV_per_atom": -0.519, "band_gap_with_spin_orbit_eV": 0.0, "states_at_fermi_level_with_spin_orbit_per_eV_per_atom": 0.41, "dimensions_of_bonding": 3, "is_polar": false, "nearest_neighbours_Å": {"Mg–Pt": 2.68, "Mg–Au": 2.76}, "neighbours": {"Mg1": "2 Pt at 2.71 Å, 2 Au at 2.79 Å and 6 Mg (1 at 3.05, 4 at 3.13 and 1 at 3.31 Å)", "Mg2": "1 Pt at 2.68 Å, 3 Au (2 at 2.76 and 1 at 2.77 Å) and 6 Mg (1 at 3.12, 2 at 3.13 and 3 at 3.24 Å)", "Pt": "8 Mg (4 at 2.68 and 4 at 2.71 Å) [cube]", "Au": "8 Mg (4 at 2.76, 2 at 2.77 and 2 at 2.79 Å) [cube]"}, "lowest_mixture_of_other_formulas": [{"formula": "Mg5Au3", "space_group": "I4/mcm", "share_of_atoms": 0.593, "formation_energy_eV_per_atom": -0.542, "structure_is_from": "Alexandria"}, {"formula": "Mg3Pt", "space_group": "P6_3cm", "share_of_atoms": 0.296, "formation_energy_eV_per_atom": -0.62, "structure_is_from": "the Materials Project"}, {"formula": "Mg2Pt", "space_group": "I4/mcm", "share_of_atoms": 0.111, "formation_energy_eV_per_atom": -0.739, "structure_is_from": "the Materials Project"}], "energy_above_that_mixture_meV_per_atom": 72}, "structure": {"cell": {"a": 4.477, "b": 6.363, "c": 13.424}, "sites": [["Mg", "4g", 0, 0.2397, 0], ["Mg", "8l", 0, 0.2548, 0.3374], ["Pt", "2b", 0, 0.5, 0.5], ["Au", "4j", 0.5, 0, 0.3332]], "relaxed_in": "r²SCAN", "before_relaxation": {"source": "a calculated one from the Alexandria database", "space_group": "Immm", "cell": {"a": 4.556, "b": 6.432, "c": 13.391}, "sites": [["Mg", "4g", 0, 0.2359, 0], ["Mg", "8l", 0, 0.2526, 0.3374], ["Pt", "2b", 0, 0.5, 0.5], ["Au", "4j", 0.5, 0, 0.3335]]}}, "notes_on_the_results": {"notes": ["Another structure of this formula, one built by analogy with a form of Mg₆PtTl₂, in space group P-62m, lies 70 meV per atom below the crystal. That structure has a formation energy of −0.585 eV per atom and 19.0 Å³ per atom, and is listed with 9 atoms in its primitive cell. On its own mesh of k-points, that structure's gap is zero in r²SCAN.", "No lower state came from starting with parallel spins."]}, "run_times": {"relaxation_and_ground_state": ["The learned potential PET-MAD, first guess at the structure, which DFT may not use (9 atoms): 10 s on 4 vCPUs (Intel Xeon).", "r²SCAN single point, 5 runs (9 atoms): from 13 s (200 k-points, spin-polarised, light settings) to 55 s (480 k-points) on 4 vCPUs (Intel Xeon), summing to 2.6 min.", "r²SCAN relaxation, 2 runs (9 atoms): 11 s (192 k-points, 4 steps) and 20 s (480 k-points, 5 steps) on 16 vCPUs (Intel Xeon).", "r²SCAN single point with band energies (9 atoms, 243 k-points, bands at 220 k-points): 13 s on 16 vCPUs (Intel Xeon).", "r²SCAN single point with density of states (9 atoms, 135 k-points, 1,080-point k-mesh for the density of states): 9 s on 16 vCPUs (Intel Xeon).", "r²SCAN+SOC single point with density of states (9 atoms, 135 k-points, 1,080-point k-mesh for the density of states): 17 s on 16 vCPUs (AMD EPYC).", "Together these used 30 vCPU-minutes."]}}